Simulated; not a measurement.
{"formula": "C13H12N4O2S2", "space_group": "P-1", "property": "Bader charges", "method": {"name": "r²SCAN+rVV10, with Bader's analysis of the density", "program": "our DFT code", "known_error": "In our tests on over 100 crystals, our DFT code's and VASP's mean charges of an element differed by 0.01 e in the median, and by about 0.3 e at most, in perchlorates, where our DFT code's match a calculation with all the electrons."}, "notes": ["Sites are numbered by element in the order of the structure's list, and are given only where an element's atoms differ by 0.05 e or more.", "A Bader charge is not an oxidation state: in a salt it's usually smaller, and in an alloy it also counts how the atoms share the space.", "Our own script averages the atoms' charges, and gives any maximum of the density on a bond between two like atoms of a non-metal or metalloid to those atoms.", "The remaining notes are on the crystal's structure and ground state.", "In a crystal of molecules, the gap in r²SCAN+rVV10 was typically 35 to 45% narrower than by G₀W₀ in our tests."], "structure": {"cell": {"a": 5.853, "b": 9.454, "c": 12.575, "alpha": 72.33, "beta": 86.47, "gamma": 80.44}, "sites": [["C", "2i", 0.0132, 0.0983, 0.3084], ["C", "2i", 0.0462, 0.1629, 0.3969], ["C", "2i", 0.0979, 0.2777, 0.5722], ["C", "2i", 0.1175, 0.6971, 0.4776], ["C", "2i", 0.1601, 0.2813, 0.8747], ["C", "2i", 0.1475, 0.9594, 0.813], ["C", "2i", 0.1433, 0.7555, 0.565], ["C", "2i", 0.1297, 0.5142, 0.1106], ["C", "2i", 0.2638, 0.139, 0.4455], ["C", "2i", 0.2861, 0.1952, 0.5334], ["C", "2i", 0.3042, 0.984, 0.8913], ["C", "2i", 0.2814, 0.3694, 0.1181], ["C", "2i", 0.2967, 0.5647, 0.3543], ["H", "2i", 0.1215, 0.3221, 0.6398], ["H", "2i", 0.2235, 0.9697, 0.9735], ["H", "2i", 0.1859, 0.2914, 0.0976], ["H", "2i", 0.1776, 0.4825, 0.3719], ["H", "2i", 0.2422, 0.6575, 0.2797], ["H", "2i", 0.312, 0.7385, 0.6016], ["H", "2i", 0.3479, 0.3154, 0.2026], ["H", "2i", 0.4111, 0.0769, 0.4143], ["H", "2i", 0.4521, 0.1762, 0.5732], ["H", "2i", 0.4285, 0.3888, 0.0608], ["H", "2i", 0.463, 0.9037, 0.8977], ["H", "2i", 0.471, 0.51, 0.3422], ["O", "2i", 0.0752, 0.9764, 0.1892], ["O", "2i", 0.3115, 0.6188, 0.447], ["N", "2i", 0.0203, 0.7629, 0.0658], ["N", "2i", 0.182, 0.0152, 0.2708], ["N", "2i", 0.196, 0.8826, 0.7426], ["N", "2i", 0.1844, 0.6458, 0.0579], ["S", "2i", 0.1419, 0.4751, 0.8244], ["S", "2i", 0.4004, 0.1671, 0.8415]], "relaxed_in": "r²SCAN+rVV10", "starting_structure": "a measured one from the Crystallography Open Database"}, "values": {"mean_charges_e": {"C": 0.3, "H": 0.08, "O": -0.97, "N": -0.83, "S": 0.25}, "charges_of_unlike_sites_e": {"C1": 1.03, "C2": 0.0, "C3": -0.03, "C4": 0.53, "C5": 0.29, "C6": 1.24, "C7": -0.02, "C8": 0.49, "C9": -0.04, "C10": -0.02, "C11": -0.06, "C12": -0.01, "C13": 0.46, "H1": 0.06, "H2": 0.15, "H3": 0.05, "H4": 0.04, "H5": 0.04, "H6": 0.08, "H7": 0.07, "H8": 0.08, "H9": 0.09, "H10": 0.09, "H11": 0.11, "H12": 0.04, "O1": -0.79, "O2": -1.16, "N1": -0.74, "N2": -0.59, "N3": -1.24, "N4": -0.76}, "mean_basin_volumes_Å3": {"C": 9.1, "H": 6.0, "O": 13.2, "N": 15.2, "S": 24.7}}, "ground_state": {"method": "r²SCAN+rVV10", "program": "our DFT code", "energy_above_hull_meV_per_atom": 303, "magnetic_order": "none"}, "notes_on_the_results": {"notes": ["The remaining notes are on the crystal's structure and ground state.", "Its volume ends 8% smaller than in the measured structure from which it began. The calculation leaves out thermal and zero-point expansion."]}, "run_times": {"this_property": ["Our DFT code, r²SCAN+rVV10 single point with Bader charges (66 atoms, 72 k-points): 65 s on 16 vCPUs (Intel Xeon)."]}}